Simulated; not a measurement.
{"formula": "SrHfN2", "space_group": "P4/nmm", "property": "refractive index and optical absorption", "method": {"name": "r²SCAN by independent particles, moved to HSE06's gap, without excitons, local fields, phonons or spin–orbit coupling", "program": "dft", "known_error": "In our tests on 54 crystals with direct gaps over 1.2 eV, it missed the refractive index measured below the gap by 3% on average, while Abbe numbers were about a quarter too high, and absorption near the edge was often only half the measured."}, "notes": ["The onsets share the error of HSE06's gap. In our tests on 150 semiconductors to which it gave 1 to 4 eV, HSE06 missed the measured gap by 0.3 eV on average, and was up to about 1 eV too narrow in ionic ones.", "The remaining notes are on the crystal's structure and ground state.", "The gap in r²SCAN is typically 20 to 30% too narrow, by our tests."], "caution": "Some of these results are doubtful; see the notes after them.", "structure": {"origin_choice": 2, "cell": {"a": 4.027, "c": 8.218}, "sites": [["Sr", "2c", 0.25, 0.25, 0.3574], ["Hf", "2c", 0.25, 0.25, 0.9072], ["N", "2a", 0.75, 0.25, 0], ["N", "2c", 0.25, 0.25, 0.6651]], "relaxed_in": "r²SCAN", "starting_structure": "a calculated one from the Open Quantum Materials Database"}, "values": {"refractive_index_at_long_wavelengths": 2.39, "electronic_permittivity": 5.73, "refractive_index_at_589_nm": 2.54, "refractive_index_at_589_nm_by_polarisation": {"across c": 2.51, "along c": 2.6}, "birefringence_at_long_wavelengths": 0.112, "birefringence_at_589_nm": 0.089, "abbe_number": null, "onset_of_direct_absorption_at_1_per_μm_eV": 2.6, "onset_above_band_gap_eV": 0.0, "onset_of_direct_absorption_at_10_per_μm_eV": 3.65, "direct_absorption_at_589_nm_per_μm": 0, "efficiency_of_an_ideal_solar_cell_0.5_μm_thick_by_direct_absorption_percent": 10.4}, "ground_state": {"method": "r²SCAN", "program": "dft", "energy_above_hull_meV_per_atom": 0, "magnetic_order": "none"}, "notes_on_the_results": {"notes": ["Every transition is moved up by 0.63 eV, which makes the least direct gap 2.60 eV, as in HSE06. That is also its band gap.", "The transition across r²SCAN's least direct gap, at Γ, is allowed: its Kane energy 2|p|²/m is 2.54 eV, as a mean over polarisations (3.8 across c and 0.00 along c). That is summed over the 2 transitions within about 0.03 eV of the lowest.", "Some polarisation reaches 1 per μm at 2.60 eV, and at 3.53 eV all of them do, a spread of 0.93 eV. By axis, it is first reached at 2.60 eV across c and 3.53 eV along c.", "Up to 10 eV, the mean ε₂, smoothed, has peaks of 0.81 at 2.8 eV, 7.7 at 5.7 eV, 6.5 at 6.9 eV and 6.6 at 8.6 eV.", "The mean index rises by 0.1945 from 656 to 486 nm, for an Abbe number of 7.9, which doesn't count, since the crystal absorbs at or near those wavelengths.", "Sunlight (AM1.5G) offers 5.1 mA/cm² above the band gap of 2.60 eV, of which a film 500 nm thick on a mirror, with no reflection at its front, absorbs 4.9. With only the radiative loss of a perfect absorber with that gap, a film's efficiency would be 10.4%.", "Spin–orbit coupling, which is left out, narrows the least direct gap by 0.08 eV, and may move the onsets by as much.", "The remaining notes are on the crystal's structure and ground state.", "Only estimates put some other structures of this formula higher, so one may still be lower. They rest partly on stored DFT results in the DFT code's r²SCAN+rVV10, shifted by a fit to the scale of the DFT code's r²SCAN, and partly on a structure that a learned potential relaxed, and DFT didn't."]}, "run_times": {"this_property": ["HSE06 single point with band energies (8 atoms, 64 k-points, bands at 1 k-point): 14 s on 16 vCPUs (AMD EPYC).", "r²SCAN single point with independent-particle optics, 2 runs (8 atoms, 128 k-points): 10 s (1 k-point for the optics, 33 empty bands) and 65 s (48 empty bands) on 4 vCPUs (AMD EPYC).", "Together these used 8.7 vCPU-minutes."]}}